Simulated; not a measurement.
{"formula": "MgCoIr", "space_group": "Imma", "property": "electric field gradients and quadrupole couplings", "method": {"name": "r²SCAN", "program": "dft", "known_error": "These runs use the DFT code's usual PAW data, as the ground state did."}, "notes": ["The gradients are for atoms at rest. Vzz is the tensor's principal value of largest size. A coupling is the size of eQVzz/h, for the isotope's tabulated quadrupole moment Q (Stone, IAEA, INDC(NDS)-0833, 2021).", "Spin–orbit coupling is left out, which can move the gradients at and beside Ir. In our tests it moved some heavy elements' by next to nothing, and Bi's in Bi₂Se₃ by over half.", "The gradients are those of the magnetic state, whose order, uneven filling of the orbitals or slight distortion can give a site a gradient or an asymmetry that the structure's symmetry forbids. Where it makes a site's atoms differ, the largest is given. An NQR line leaves out the hyperfine field of that order, which would split it.", "The remaining notes are on the crystal's structure and ground state.", "r²SCAN puts the magnetic metals Cr, Fe and Co too low in energy beside many of their compounds, so one that has been made can seem unstable, most of all where that element is among its competing phases.", "r²SCAN can give a metal moments that are too large, or that the real one lacks, and can choose the wrong order."], "caution": "Some of these results are doubtful; see the notes after them.", "structure": {"cell": {"a": 4.929, "b": 5.309, "c": 6.791}, "sites": [["Mg", "4e", 0, 0.25, 0.6274], ["Co", "4c", 0.25, 0.25, 0.25], ["Ir", "4a", 0, 0, 0]], "relaxed_in": "r²SCAN", "starting_structure": "a calculated one from the Alexandria database"}, "values": {"sites": {"Mg": {"Vzz_1e21_V_per_m2": 0.96, "asymmetry": 0.12, "isotope": "25Mg", "quadrupole_coupling_size_MHz": 4.61, "highest_NQR_line_MHz": 1.38}, "Co": {"Vzz_1e21_V_per_m2": 4.42, "asymmetry": 0.94, "isotope": "59Co", "quadrupole_coupling_size_MHz": 44.9, "highest_NQR_line_MHz": 8.71}, "Ir": {"Vzz_1e21_V_per_m2": -26.4, "asymmetry": 0.3, "Vzz_axis": "towards a neighbouring Ir", "isotope": "191Ir", "quadrupole_coupling_size_MHz": 520, "highest_NQR_line_MHz": 264}}}, "ground_state": {"method": "r²SCAN", "program": "dft", "energy_above_hull_meV_per_atom": 78, "magnetic_order": "antiferromagnetic"}, "notes_on_the_results": {"notes": ["By Löwdin's projections in the DFT code, Ir's d orbitals hold 8.31 electrons, and dxy + dx²−y² − (dxz + dyz)/2 − dz² is +0.28, with z along the axis of Vzz. These counts move charge from anions to cations, so they compare only between sites with like neighbours, and to about 0.03 electron. A positive imbalance makes Vzz more positive, but uneven p orbitals, which aren't counted, often outweigh it.", "The gradient at Ir is less sure than the known error says.", "At Mg and Co, a coarser mesh of k-points may change the gradient by up to a quarter, or by 0.04 × 10²¹ V/m² where it is small.", "Where the asymmetry is near 1, Vzz's sign and axis say little."]}, "run_times": {"this_property": ["r²SCAN single point with electric field gradients (6 atoms, 4,320 k-points, spin-polarised): 69 s on 16 vCPUs (Intel Xeon).", "r²SCAN single point with electric field gradients on a coarser k-mesh as a check (6 atoms, 13×13×13 k-mesh, spin-polarised): 1.9 min on 4 vCPUs (Intel Xeon).", "r²SCAN single point (6 atoms, 10×10×10 k-mesh, spin-polarised): 42 s on 16 vCPUs (AMD EPYC).", "Together these used 37 vCPU-minutes."]}}